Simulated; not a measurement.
{"formula": "PtRhO4", "space_group": "P2/m", "property": "magnetic ordering temperature, exchange couplings and magnons", "method": {"name": "r²SCAN linear response, with a classical Monte Carlo", "program": "The DFT code and UppASD 6.0.2"}, "notes": ["These values belong to the calculated collinear order, which may well not be the real one, and another order would have others.", "The spins are turned slightly, with all the electrons free to relax, and the energy is mapped on E = −Σ J e·e over pairs of unit vectors, so a positive J favours parallel spins.", "The Curie–Weiss temperature is much rougher than an ordering temperature, and can have the wrong sign where couplings compete.", "A coupling's neighbours are the number of such pairs that an atom of its first site has, on average.", "An element's sites are numbered as they come in the structure.", "The values leave out spin–orbit coupling.", "The remaining notes are on the crystal's structure and ground state.", "Without a U, r²SCAN can turn an insulating oxide or halide with moments into a metal.", "The magnetic orders were compared without spin–orbit coupling, which is strong on Rh, and can change which is lowest.", "r²SCAN can give a metal moments that are too large, or that the real one lacks, and can choose the wrong order."], "caution": "Some of these results are doubtful; see the notes after them.", "structure": {"cell": {"a": 4.426, "b": 3.119, "c": 4.594, "beta": 90.11}, "sites": [["Pt", "1a", 0, 0, 0], ["Rh", "1h", 0.5, 0.5, 0.5], ["O", "2m", 0.2817, 0, 0.3341], ["O", "2n", 0.2238, 0.5, 0.836]], "relaxed_in": "r²SCAN", "starting_structure": "a calculated one from the Open Quantum Materials Database"}, "values": {"curie_temperature_K": 105, "mean_field_temperature_K": 194, "curie_weiss_temperature_K": 194, "model_keeps_the_order": true, "magnon_bandwidth_meV": 209, "mean_spins_with_what_they_induce_μB": {"Rh": 0.99}, "chief_couplings": [{"pair": "Rh–Rh", "distance_Å": 3.12, "neighbours": 2, "J_meV": 20.4}, {"pair": "Rh–Rh", "distance_Å": 4.59, "neighbours": 2, "J_meV": 0.7}, {"pair": "Rh–Rh", "distance_Å": 5.41, "neighbours": 4, "J_meV": 0.46}, {"pair": "Rh–Rh", "distance_Å": 6.24, "neighbours": 2, "J_meV": -1.1}, {"pair": "Rh–Rh", "distance_Å": 6.38, "neighbours": 2, "J_meV": 2.0}, {"pair": "Rh–Rh", "distance_Å": 6.38, "neighbours": 2, "J_meV": -1.2}, {"pair": "Rh–Rh", "distance_Å": 7.1, "neighbours": 4, "J_meV": 1.6}, {"pair": "Rh–Rh", "distance_Å": 7.1, "neighbours": 4, "J_meV": 1.1}]}, "ground_state": {"method": "r²SCAN", "program": "dft", "energy_above_hull_meV_per_atom": 11, "magnetic_order": "ferromagnetic", "kind_of_order_is_decided_in_this_method": false}, "notes_on_the_results": {"notes": ["An oxide or a halide without a gap is often a false metal, whose couplings can be far from the real crystal's.", "In this calculation it is a metal. The moments on Pt (0.13 μB) and O1 (0.14 μB) count as induced, and not as spins. Induced moments are by Hirshfeld's partitioning.", "All of one atom's couplings add up to: Rh +50.1 meV. The model fades them out between 12 and 24 Å, and each sum is of the faded ones, though the chief couplings are given whole.", "In the model this order is stable against every small turn, so no spiral, canting or other order lies lower.", "Moments this small change their size as they turn, which the model leaves out, so the temperatures may be wrong by a factor of two or more.", "The magnons are from linear spin-wave theory without anisotropy, and the stiffness D of ħω = Dq² is 204 meV Å², the geometric mean of three principal values that run from 110 to 330. That is an exchange stiffness A of 1.3 pJ/m. But the long waves depend too much on distant couplings for that to be given as a value. The higher magnons would be broadened by the electrons' spin flips. The model holds these small moments at a fixed size, so its magnons may be far off.", "The response is on a k-mesh of 1,458 points, with a smearing of 0.1 eV.", "A metal's distant couplings converge slowly. In our test on 142 metals of up to 16 atoms, by the force theorem, a k-mesh 1.5 times as fine, with the couplings faded out by 36 Å, changed the mean-field temperature by a median 1%. It changed those stiffnesses and magnon speeds that we would give as values by a median 3%, and one in ten by over 14%, and it reversed the order's stability against small turns in 9 of the metals.", "The remaining notes are on the crystal's structure and ground state.", "The magnetic order is undecided, since the lowest states are too close to rank with confidence."]}, "run_times": {"this_property": ["r²SCAN single point (6 atoms, 216 k-points, spin-polarised, light settings): 9 s on 4 vCPUs (Intel Xeon).", "r²SCAN single point with exchange couplings (6 atoms, 1,458 k-points, spin-polarised): 15 min on 4 vCPUs (Intel Xeon).", "UppASD, classical Heisenberg Monte Carlo temperature scan with the model's ground state and spin waves (1 spin and 457 couplings per cell, supercells of some thousands of spins): 5.3 min on 2 vCPUs (Intel Xeon).", "Together these used 72 vCPU-minutes."]}}